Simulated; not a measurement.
{"material": "amorphous SiO₂/largely crystalline HfO₂ with an oxide layer of Ti, at 10.9×10¹⁴ cations/cm²", "family": "thinner and thicker dipole layers between amorphous silica and largely crystalline hafnia", "design": {"dopant": "Ti", "codopant": null, "share": 50, "cations": 12}, "added_cations_1e14_per_cm2": {"Ti": 10.88}, "method": "Learned potentials made this structure. NEP89 quenched the two films, and PET-MAD relaxed them, and then, with every mass set to 25 u, melted the middle of the stack at 5000 K, held it at 3200 K for 4.5 ps, cooled it to 1400 K in 9 ps and then to 100 K, and relaxed it. r²SCAN at 500 eV (PAW, Γ point, dipole correction) then relaxed it for up to 12 steps, towards 0.12 eV/Å. Atoms tagged 0 stayed where the potentials put them, and those tagged 2 moved as one body. The undoped stacks' and crystalline oxides' values were calculated beforehand in the DFT code, with the same PAW files. A threshold shift is the vacuum step of a blank, which is the same stack with a layer of HfO₂, less this stack's. The blank's layer has as many cations as this one. What HSE06 adds to the blank is taken from a blank with eight. No cell was tested for whether bonds still join the silica to the hafnia.", "check_against_measurements": "At this dose the method failed its check. With La, Al and Y, mean shifts from the blank were 0.37 V off, where predicting no shift gives 0.29, though the three came out in the measured order. From the stack with no layer, which wasn't the check's zero, they were 0.20 V off. The measured values were interpolated or scaled from other doses, and the other elements and quantities are unchecked at this one. Measured with Ti alone, in other stacks: about +0.25 V for 1 nm of its oxide (Maeng et al., Applied Physics Letters 96, 082905, 2010).", "limits": "There is no silicon channel, gate metal or fixed charge, and the layer was put at the interface by hand. The potentials have no explicit long-range electrostatics. PET-MAD's energies favour large dipoles more than r²SCAN's do, so it probably exaggerates differences between layers. The slab's free faces can set its gap. The melt's height is fixed by an assumed volume for each oxide, which the added thickness mostly repeats.", "note": "This is one small glass. Its step scatters from glass to glass by 0.6 to 1.2 V, depending on the layer, so only the mean of many is a prediction. A state's shares are as the DFT code divides it among the atoms, and another division would give other shares.", "zero_of_the_shifts": "The blank only adds HfO₂ to HfO₂, which should shift nothing, yet its vacuum step lies 0.41 ± 0.05 V from that of the stack with no layer, for an unknown cause. So the zero of these shifts is unsure by about that much, and those from the blank were mostly more negative than the measured ones. This layer's mean shift is negative from the blank and positive from the stack with no layer, so the calculation doesn't show which way it moves a threshold.", "threshold_shift_of_all_cells_V": {"mean": -0.198, "standard_error": 0.073, "cells": 126, "mean_from_the_stack_with_no_layer": 0.211}, "r2SCAN": {"vacuum_step_hafnia_less_silica_eV": 0.432, "slab_gap_eV": 2.406, "highest_filled_state_shares": {"O": 0.95, "Si": 0.0, "Hf": 0.04, "Ti": 0.0}, "lowest_empty_state_shares": {"O": 0.48, "Si": 0.52, "Hf": 0.0, "Ti": 0.0}, "threshold_shift_V": -2.322, "largest_force_left_eV_per_angstrom": 0.067, "dopants": {"Ti": {"effective_coordination_number": 4.21, "oxygen_bond_angstrom": 1.85, "share_of_its_oxygens_on_Si": 0.26, "share_of_its_oxygens_on_Hf": 0.4}}, "Si_O_Si_bridges": 43, "oxygens_on_one_Si": 9, "O_O_bonds": 0}, "structure_from_the_learned_potentials": {"cell_angstrom": [10.5, 10.5, 30.0], "elements": "O Si O O O O O O Si Si O O O Si O O O Si O O Si O O O Si Si O Si Si Si Si O O O O O O Si Si O Si O Si O O O O O Si Si O O O Si O O O Si O O Si O Si O O Si Si O O O O O Hf O O O Hf O O O O O O O O O Hf O Hf O O O O O O O Hf O O O O O Hf O Hf O O O Hf O Hf Hf Hf O O O Hf O Hf Hf O O O Hf Hf O Hf O Hf O O Hf O O O Hf O Hf Hf Hf O Hf O O O Ti O Ti O O Ti O O Ti O O O O O O Ti O Ti O O Ti Ti O O Ti O Ti O Ti Ti O O O O O", "tags": "110000110001111101010001101100011000100010010101110001001001010101101000212111222211222212122122111221111212222212121111211221222122111112122111111111111111111111111111111111111111", "positions_angstrom": [[0.582, 4.049, 12.046], [0.784, 1.094, 9.343], [7.84, 9.416, 5.712], [8.157, 5.403, 7.501], [1.144, 0.239, 5.958], [3.814, 4.537, 5.699], [7.54, 6.58, 10.309], [7.356, 9.18, 10.166], [5.002, 1.686, 6.234], [2.759, 5.348, 6.662], [5.724, 2.92, 5.488], [3.696, 2.409, 14.594], [4.722, 9.552, 10.257], [4.444, 9.5, 11.907], [9.883, 8.181, 14.549], [6.086, 0.694, 15.578], [7.448, 3.324, 9.009], [0.134, 5.232, 10.994], [1.737, 1.59, 8.08], [2.85, 9.548, 12.144], [8.158, 5.497, 5.873], [0.932, 2.723, 5.76], [3.029, 6.828, 6.08], [9.52, 4.773, 9.832], [10.181, 9.781, 14.618], [9.995, 9.21, 8.764], [9.717, 8.437, 10.17], [1.564, 2.916, 11.455], [6.322, 9.556, 6.278], [4.019, 7.942, 6.696], [8.679, 4.283, 8.551], [4.592, 5.558, 10.149], [1.573, 5.737, 10.358], [1.177, 5.092, 6.56], [6.14, 9.698, 7.896], [0.122, 8.522, 5.715], [4.114, 6.766, 14.623], [4.744, 5.787, 8.558], [5.435, 4.437, 5.942], [9.903, 0.354, 8.813], [3.083, 5.259, 10.874], [5.652, 0.36, 5.617], [0.051, 3.935, 6.338], [0.259, 9.756, 16.189], [9.838, 3.474, 7.733], [6.493, 0.958, 9.911], [8.956, 8.503, 7.751], [1.235, 0.022, 10.5], [1.606, 0.056, 12.115], [6.469, 2.126, 8.911], [4.578, 7.365, 8.132], [5.369, 8.294, 5.864], [9.338, 4.465, 5.384], [8.246, 7.979, 10.761], [8.583, 6.984, 5.473], [2.973, 9.179, 6.605], [0.666, 2.46, 10.166], [1.333, 9.26, 6.562], [5.412, 1.902, 7.779], [2.967, 3.634, 11.007], [9.041, 8.372, 6.13], [7.98, 7.962, 12.384], [1.845, 1.586, 6.461], [8.927, 0.291, 14.712], [5.596, 4.886, 7.505], [4.538, 6.644, 13.086], [6.104, 9.857, 9.522], [3.397, 1.702, 6.051], [0.994, 1.895, 16.386], [3.217, 5.222, 8.244], [0.969, 8.95, 8.119], [6.674, 5.241, 5.244], [6.607, 7.952, 24.33], [4.22, 5.928, 17.25], [0.063, 6.213, 24.703], [2.192, 4.672, 15.46], [8.081, 9.749, 19.441], [6.465, 8.522, 18.878], [2.505, 9.709, 24.75], [5.31, 9.701, 24.7], [2.824, 4.454, 22.926], [0.104, 4.465, 22.74], [6.754, 9.699, 21.0], [4.876, 8.698, 16.664], [2.506, 6.203, 24.744], [8.079, 0.955, 22.939], [6.605, 0.952, 24.326], [7.751, 9.706, 24.756], [0.44, 4.488, 20.593], [0.11, 0.956, 22.743], [7.604, 3.98, 12.025], [0.055, 2.716, 24.694], [2.829, 0.954, 22.935], [1.931, 4.342, 19.176], [5.36, 7.946, 22.741], [8.082, 7.959, 22.945], [2.932, 9.786, 19.429], [1.724, 1.096, 19.078], [4.234, 9.684, 21.11], [5.353, 4.451, 22.734], [2.499, 2.708, 24.745], [9.75, 0.808, 18.859], [5.682, 0.984, 20.674], [9.463, 9.845, 21.082], [3.09, 2.69, 19.439], [0.112, 7.97, 22.75], [2.59, 10.179, 17.309], [8.076, 4.46, 22.933], [3.944, 6.203, 23.217], [7.746, 2.705, 24.745], [9.194, 6.209, 23.229], [1.356, 4.458, 24.323], [3.096, 6.022, 19.179], [5.359, 0.948, 22.738], [3.613, 10.338, 14.617], [5.308, 6.197, 24.695], [5.478, 7.99, 20.59], [6.105, 4.381, 15.734], [0.206, 8.025, 20.61], [8.435, 6.062, 18.991], [5.304, 2.704, 24.692], [9.65, 6.78, 17.341], [3.828, 7.974, 19.254], [1.362, 7.959, 24.333], [1.356, 0.958, 24.328], [4.272, 6.159, 21.052], [3.945, 9.704, 23.222], [7.751, 6.202, 24.754], [9.189, 2.709, 23.22], [6.795, 6.269, 20.396], [0.061, 9.717, 24.714], [3.94, 2.705, 23.215], [4.302, 2.742, 21.102], [9.529, 6.106, 21.043], [7.057, 0.983, 19.15], [8.281, 2.625, 19.14], [1.54, 2.689, 20.955], [6.602, 4.453, 24.322], [0.366, 1.003, 20.676], [9.198, 9.709, 23.234], [2.83, 7.957, 22.938], [5.797, 4.501, 20.679], [9.477, 2.596, 20.955], [1.84, 6.51, 17.596], [7.061, 4.271, 18.706], [3.327, 9.25, 15.908], [5.194, 0.255, 12.56], [2.561, 2.909, 15.885], [4.96, 8.063, 12.434], [8.238, 2.169, 17.076], [4.999, 1.179, 14.186], [1.526, 9.711, 20.894], [0.569, 10.13, 13.287], [8.316, 7.405, 14.122], [3.276, 6.008, 12.28], [9.019, 7.952, 19.467], [1.484, 6.429, 20.463], [3.427, 2.825, 17.383], [8.143, 5.577, 13.973], [9.728, 6.213, 11.859], [7.795, 0.732, 16.136], [9.59, 4.371, 19.068], [0.568, 7.789, 17.099], [7.894, 9.703, 17.224], [5.805, 5.619, 12.916], [2.904, 6.22, 15.944], [0.795, 0.553, 17.471], [1.998, 7.903, 15.632], [6.224, 2.568, 13.712], [6.635, 4.236, 13.942], [6.848, 2.787, 20.775], [7.882, 5.644, 11.94], [4.242, 0.896, 19.277], [6.568, 8.298, 16.977], [5.809, 4.957, 17.387], [4.557, 4.411, 19.106], [1.903, 1.644, 12.38], [7.081, 8.006, 15.198], [0.911, 8.744, 18.674], [6.916, 6.444, 17.468]]}, "structure_after_r2SCAN": {"cell_angstrom": [10.5, 10.5, 30.0], "elements": "O Si O O O O O O Si Si O O O Si O O O Si O O Si O O O Si Si O Si Si Si Si O O O O O O Si Si O Si O Si O O O O O Si Si O O O Si O O O Si O O Si O Si O O Si Si O O O O O Hf O O O Hf O O O O O O O O O Hf O Hf O O O O O O O Hf O O O O O Hf O Hf O O O Hf O Hf Hf Hf O O O Hf O Hf Hf O O O Hf Hf O Hf O Hf O O Hf O O O Hf O Hf Hf Hf O Hf O O O Ti O Ti O O Ti O O Ti O O O O O O Ti O Ti O O Ti Ti O O Ti O Ti O Ti Ti O O O O O", "tags": "110000110001111101010001101100011000100010010101110001001001010101101000212111222211222212122122111221111212222212121111211221222122111112122111111111111111111111111111111111111111", "positions_angstrom": [[0.625, 4.072, 12.015], [0.787, 1.095, 9.348], [7.84, 9.416, 5.712], [8.157, 5.403, 7.501], [1.144, 0.239, 5.958], [3.814, 4.537, 5.699], [7.594, 6.618, 10.291], [7.425, 9.208, 10.115], [5.002, 1.686, 6.234], [2.759, 5.348, 6.662], [5.724, 2.92, 5.488], [3.833, 2.392, 14.543], [4.76, 9.545, 10.223], [4.551, 9.522, 11.886], [10.044, 8.244, 14.512], [6.299, 0.836, 15.529], [7.448, 3.324, 9.009], [0.179, 5.262, 10.971], [1.737, 1.59, 8.08], [2.959, 9.596, 12.103], [8.158, 5.497, 5.873], [0.932, 2.723, 5.76], [3.029, 6.828, 6.08], [9.566, 4.803, 9.796], [10.355, 9.836, 14.618], [9.995, 9.21, 8.764], [9.768, 8.441, 10.166], [1.605, 2.939, 11.425], [6.322, 9.556, 6.278], [4.019, 7.942, 6.696], [8.679, 4.283, 8.551], [4.626, 5.567, 10.143], [1.633, 5.784, 10.377], [1.177, 5.092, 6.56], [6.14, 9.698, 7.896], [0.122, 8.522, 5.715], [4.342, 6.843, 14.611], [4.744, 5.787, 8.558], [5.435, 4.437, 5.942], [9.903, 0.354, 8.813], [3.132, 5.287, 10.904], [5.652, 0.36, 5.617], [0.051, 3.935, 6.338], [0.513, 9.823, 16.142], [9.838, 3.474, 7.733], [6.514, 0.966, 9.901], [8.956, 8.503, 7.751], [1.279, 0.028, 10.48], [1.709, 0.084, 12.082], [6.452, 2.143, 8.923], [4.578, 7.365, 8.132], [5.369, 8.294, 5.864], [9.338, 4.465, 5.384], [8.291, 8.011, 10.753], [8.583, 6.984, 5.473], [2.973, 9.179, 6.605], [0.684, 2.47, 10.155], [1.333, 9.26, 6.562], [5.412, 1.902, 7.779], [3.005, 3.66, 10.975], [9.041, 8.372, 6.13], [8.058, 8.034, 12.364], [1.845, 1.586, 6.461], [9.13, 0.374, 14.699], [5.596, 4.886, 7.505], [4.666, 6.664, 13.061], [6.144, 9.867, 9.517], [3.397, 1.702, 6.051], [1.237, 1.964, 16.368], [3.217, 5.222, 8.244], [0.969, 8.95, 8.119], [6.674, 5.241, 5.244], [6.996, 8.068, 24.287], [4.508, 6.005, 17.211], [0.452, 6.329, 24.66], [2.414, 4.741, 15.419], [8.425, 9.848, 19.409], [6.792, 8.618, 18.846], [2.894, 9.825, 24.707], [5.698, 9.817, 24.656], [3.212, 4.57, 22.883], [0.493, 4.581, 22.697], [7.114, 9.798, 20.96], [5.138, 8.777, 16.668], [2.894, 6.32, 24.701], [8.468, 1.071, 22.896], [6.994, 1.068, 24.283], [8.14, 9.822, 24.713], [0.778, 4.593, 20.55], [0.499, 1.072, 22.7], [7.76, 4.004, 11.978], [0.444, 2.832, 24.651], [3.218, 1.07, 22.892], [2.274, 4.457, 19.145], [5.749, 8.062, 22.698], [8.471, 8.075, 22.902], [3.289, 9.899, 19.385], [2.059, 1.19, 19.018], [4.6, 9.813, 21.053], [5.742, 4.567, 22.69], [2.888, 2.824, 24.702], [10.079, 0.898, 18.804], [6.029, 1.086, 20.629], [9.824, 9.957, 21.031], [3.423, 2.793, 19.402], [0.501, 8.086, 22.707], [2.878, 10.243, 17.239], [8.465, 4.576, 22.89], [4.332, 6.319, 23.174], [8.135, 2.822, 24.702], [9.583, 6.325, 23.186], [1.744, 4.574, 24.28], [3.439, 6.13, 19.169], [5.747, 1.064, 22.695], [3.875, 10.309, 14.54], [5.697, 6.313, 24.652], [5.82, 8.095, 20.559], [6.313, 4.394, 15.703], [0.544, 8.132, 20.573], [8.762, 6.169, 18.938], [5.693, 2.82, 24.649], [9.945, 6.866, 17.286], [4.158, 8.08, 19.224], [1.75, 8.075, 24.29], [1.745, 1.074, 24.285], [4.627, 6.256, 21.005], [4.334, 9.821, 23.179], [8.14, 6.318, 24.711], [9.578, 2.825, 23.177], [7.133, 6.376, 20.338], [0.45, 9.833, 24.671], [4.329, 2.821, 23.172], [4.672, 2.86, 21.048], [9.887, 6.216, 20.996], [7.404, 1.083, 19.121], [8.615, 2.739, 19.102], [1.908, 2.787, 20.904], [6.99, 4.569, 24.278], [0.722, 1.105, 20.635], [9.587, 9.825, 23.191], [3.219, 8.073, 22.895], [6.145, 4.598, 20.64], [9.848, 2.708, 20.898], [2.144, 6.626, 17.592], [7.389, 4.374, 18.645], [3.588, 9.263, 15.872], [5.359, 0.264, 12.483], [2.778, 2.978, 15.869], [5.058, 8.064, 12.356], [8.514, 2.277, 17.032], [5.179, 1.201, 14.138], [1.891, 9.815, 20.841], [0.706, 10.165, 13.265], [8.474, 7.47, 14.083], [3.368, 6.008, 12.316], [9.344, 8.048, 19.433], [1.829, 6.552, 20.418], [3.705, 2.924, 17.325], [8.245, 5.64, 13.929], [9.796, 6.263, 11.826], [8.015, 0.848, 16.121], [9.917, 4.485, 19.027], [0.861, 7.889, 17.08], [8.16, 9.809, 17.172], [5.916, 5.622, 12.858], [3.145, 6.262, 15.951], [1.079, 0.613, 17.456], [2.231, 7.941, 15.585], [6.312, 2.635, 13.572], [6.766, 4.262, 13.92], [7.218, 2.901, 20.726], [7.95, 5.671, 11.922], [4.585, 1.008, 19.218], [6.841, 8.397, 16.966], [6.102, 5.038, 17.365], [4.898, 4.504, 19.053], [1.995, 1.673, 12.324], [7.278, 8.129, 15.146], [1.194, 8.876, 18.625], [7.198, 6.537, 17.406]]}, "run_times": ["melt and quench of 2 cells with the learned potential PET-MAD, 64 runs (180 atoms): 2,387 to 5,662 s each on 4 vCPUs (AMD EPYC, Intel Xeon).", "r²SCAN relaxation, 128 runs (180 atoms): 97 to 650 s each on 16 vCPUs (AMD EPYC, Intel Xeon).", "HSE06 single point, 4 runs (180 atoms): 464 to 600 s each on 16 vCPUs (AMD EPYC)."]}